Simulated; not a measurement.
{"material": "amorphous SiO₂/largely crystalline HfO₂ with an oxide layer of 75% Mg and 25% Ca", "family": "dipole layers between amorphous silica and largely crystalline hafnia", "design": {"dopant": "Mg", "codopant": "Ca", "share": 25}, "added_cations_1e14_per_cm2": {"Ca": 1.81, "Mg": 5.44}, "method": "Learned potentials made this structure. NEP89 quenched the two films, and PET-MAD relaxed them, and then, with every mass set to 25 u, melted the middle of the stack at 5000 K, held it at 3200 K for 4.5 ps, cooled it to 1400 K in 9 ps and then to 100 K, and relaxed it. r²SCAN at 500 eV (PAW, Γ point, dipole correction) then relaxed it for up to 12 steps, towards 0.12 eV/Å. Atoms tagged 0 stayed where the potentials put them, and those tagged 2 moved as one body. The undoped stacks' and crystalline oxides' values were calculated beforehand in the DFT code, with the same PAW files. A threshold shift is the vacuum step of a blank, which is the same stack with a layer of HfO₂, less this stack's.", "check_against_measurements": "This method missed its check: for six elements, differences between mean shifts were 0.32 V off, where 0.25 was allowed and predicting no change gives 0.44. That supports a large change's direction, and not its size. The other quantities are unchecked. No measured shift was compared for Ca.", "limits": "There is no silicon channel, gate metal or fixed charge, and the layer was put at the interface by hand. The potentials have no explicit long-range electrostatics. PET-MAD's energies favour large dipoles more than r²SCAN's do, so it probably exaggerates differences between layers. The slab's free faces can set its gap. The melt's height is fixed by an assumed volume for each oxide, which the added thickness mostly repeats.", "note": "This is one small glass. Its step scatters from glass to glass by 0.6 to 1.2 V, depending on the layer, so only the mean of many is a prediction. A state's shares are as the DFT code divides it among the atoms, and another division would give other shares.", "zero_of_the_shifts": "The blank only adds HfO₂ to HfO₂, which should shift nothing, yet its vacuum step lies 0.26 ± 0.05 V from that of the stack with no layer, for an unknown cause. So the zero of these shifts is unsure by about that much, and those from the blank were mostly more negative than the measured ones.", "threshold_shift_of_all_cells_V": {"mean": -0.391, "standard_error": 0.074, "cells": 128, "mean_from_the_stack_with_no_layer": -0.126}, "r2SCAN": {"vacuum_step_hafnia_less_silica_eV": -2.054, "slab_gap_eV": 3.849, "highest_filled_state_shares": {"O": 0.94, "Si": 0.05, "Hf": 0.0, "Mg": 0.01, "Ca": 0.0}, "lowest_empty_state_shares": {"O": 0.4, "Si": 0.0, "Hf": 0.6, "Mg": 0.0, "Ca": 0.0}, "threshold_shift_V": 0.196, "largest_force_left_eV_per_angstrom": 0.095, "dopants": {"Ca": {"effective_coordination_number": 4.03, "oxygen_bond_angstrom": 2.3, "share_of_its_oxygens_on_Si": 0.44, "share_of_its_oxygens_on_Hf": 0.67}, "Mg": {"effective_coordination_number": 4.13, "oxygen_bond_angstrom": 1.996, "share_of_its_oxygens_on_Si": 0.79, "share_of_its_oxygens_on_Hf": 0.42}}, "Si_O_Si_bridges": 39, "oxygens_on_one_Si": 18, "O_O_bonds": 0}, "structure_from_the_learned_potentials": {"cell_angstrom": [10.5, 10.5, 28.0], "elements": "O O Si O Si O O O O O Si Si O O O O O O O Si O O Si O O O O O Si O O O O Si O Si O Si O O Si O O O Si O O O Si O Si Si Si Si Si O O O O O O O O O Si Si Si Si O Si O Si Hf O O O Hf Hf O O O O O O Hf Hf O O O O O O O O O O O O O O O Hf Hf O O Hf Hf O O Hf Hf O O O Hf O O Hf Hf Hf O Hf O O O O O Hf O O Hf Hf O Hf O O O O Hf Hf O O Hf Hf Mg Mg Ca Mg O Mg O O O Mg Ca O Mg O O O", "tags": "0001001101111000001110110011010100000101011001001011111111001111100000001122122121212221211112212222221121111222212211221121211222112111121211121111111111111111", "positions_angstrom": [[3.497, 2.172, 6.163], [4.709, 10.22, 8.49], [0.591, 2.062, 8.525], [7.404, 2.525, 9.286], [2.102, 1.363, 6.173], [1.678, 7.81, 5.065], [0.895, 2.071, 10.119], [4.12, 5.107, 12.99], [9.574, 1.588, 8.181], [8.734, 0.377, 10.314], [6.028, 3.404, 9.156], [0.238, 5.464, 11.648], [5.483, 3.85, 10.538], [1.025, 2.388, 5.508], [9.637, 4.157, 6.256], [4.038, 8.484, 5.717], [7.383, 0.137, 8.132], [5.687, 0.768, 6.323], [6.836, 9.198, 11.694], [3.126, 5.996, 12.081], [8.274, 6.096, 15.328], [10.448, 8.305, 8.798], [4.332, 10.302, 10.074], [9.947, 4.17, 12.227], [1.365, 6.654, 7.446], [8.922, 6.267, 7.877], [8.235, 7.692, 10.045], [2.265, 7.712, 9.722], [2.509, 8.99, 5.823], [7.09, 4.137, 13.093], [2.26, 10.498, 5.298], [2.867, 0.415, 10.321], [4.19, 7.248, 8.094], [8.236, 1.189, 9.0], [9.948, 6.637, 5.53], [6.011, 10.142, 7.464], [7.526, 5.428, 5.836], [3.864, 7.454, 9.688], [5.747, 3.474, 6.238], [9.247, 8.99, 12.195], [4.978, 2.168, 6.778], [10.333, 6.519, 12.839], [10.237, 5.996, 10.19], [4.911, 2.234, 8.421], [9.001, 5.64, 6.385], [7.536, 6.707, 12.364], [5.216, 6.1, 6.198], [1.629, 1.094, 7.722], [1.688, 1.1, 11.178], [0.963, 3.523, 7.885], [7.969, 8.079, 11.605], [9.454, 7.041, 9.201], [9.756, 9.901, 15.62], [5.897, 10.239, 12.499], [10.15, 3.295, 15.865], [4.119, 6.258, 10.753], [4.491, 8.724, 10.436], [5.187, 9.345, 13.663], [6.573, 4.87, 8.291], [2.074, 9.091, 7.376], [9.26, 1.282, 12.666], [5.182, 0.524, 11.255], [0.656, 10.375, 11.524], [6.557, 0.851, 13.467], [9.532, 0.052, 11.679], [6.244, 4.941, 6.684], [4.938, 7.596, 6.726], [1.471, 7.997, 8.371], [6.199, 8.6, 6.998], [1.042, 6.544, 5.847], [1.518, 5.007, 5.563], [0.704, 3.779, 6.283], [10.089, 8.927, 18.84], [6.198, 4.947, 17.193], [6.301, 6.498, 21.119], [9.801, 3.975, 20.93], [6.32, 3.691, 18.764], [8.051, 5.383, 21.412], [8.047, 9.262, 22.865], [7.969, 10.072, 19.099], [6.301, 3.974, 20.928], [8.066, 4.99, 19.098], [2.801, 6.498, 21.121], [2.839, 10.499, 17.101], [4.55, 5.384, 21.411], [1.049, 0.135, 21.397], [8.054, 6.823, 22.932], [8.172, 2.424, 19.062], [9.8, 1.255, 21.111], [6.45, 2.177, 17.233], [4.251, 7.266, 15.786], [1.368, 8.039, 18.36], [2.897, 5.268, 17.257], [4.548, 9.263, 22.869], [4.551, 6.822, 22.935], [9.604, 2.236, 16.981], [6.298, 9.226, 20.916], [4.549, 4.009, 22.881], [9.801, 6.501, 21.11], [4.548, 1.567, 22.926], [9.801, 9.229, 20.914], [6.301, 7.973, 22.502], [4.645, 6.368, 17.406], [6.003, 10.191, 17.042], [2.801, 9.224, 20.915], [8.573, 5.337, 13.552], [9.968, 3.578, 18.819], [0.171, 0.603, 14.999], [8.207, 10.436, 15.584], [1.05, 5.383, 21.41], [9.801, 7.971, 22.497], [1.051, 4.009, 22.882], [1.05, 1.567, 22.928], [4.284, 7.987, 18.671], [2.801, 7.972, 22.502], [2.8, 1.25, 21.11], [10.269, 8.48, 15.123], [4.596, 1.238, 17.296], [9.801, 2.717, 22.51], [6.3, 2.716, 22.508], [0.94, 5.145, 19.303], [2.131, 0.56, 15.291], [8.049, 4.009, 22.884], [9.125, 3.383, 14.605], [2.799, 3.974, 20.926], [4.324, 2.736, 18.547], [2.602, 7.305, 12.842], [4.549, 0.134, 21.396], [1.046, 6.822, 22.932], [6.3, 1.25, 21.114], [8.089, 0.992, 17.564], [2.689, 4.049, 18.827], [8.05, 1.567, 22.93], [2.729, 9.374, 18.808], [9.881, 10.096, 17.272], [4.64, 5.133, 19.319], [1.044, 10.36, 19.379], [1.049, 9.262, 22.868], [8.007, 6.08, 17.264], [8.05, 0.137, 21.396], [4.568, 0.025, 19.206], [6.624, 7.459, 17.746], [6.063, 9.064, 18.761], [2.8, 2.716, 22.506], [6.403, 10.083, 15.05], [3.762, 8.169, 14.174], [0.908, 6.448, 16.952], [0.119, 2.563, 13.274], [9.409, 7.286, 17.975], [5.831, 5.043, 11.94], [1.95, 1.896, 12.586], [1.234, 2.717, 18.571], [2.319, 9.486, 14.297], [0.787, 8.242, 13.392], [3.222, 3.349, 13.944], [1.83, 5.119, 11.614], [7.749, 2.335, 13.373], [10.001, 4.614, 16.906], [3.845, 1.737, 15.461], [1.108, 3.093, 15.127]]}, "structure_after_r2SCAN": {"cell_angstrom": [10.5, 10.5, 28.0], "elements": "O O Si O Si O O O O O Si Si O O O O O O O Si O O Si O O O O O Si O O O O Si O Si O Si O O Si O O O Si O O O Si O Si Si Si Si Si O O O O O O O O O Si Si Si Si O Si O Si Hf O O O Hf Hf O O O O O O Hf Hf O O O O O O O O O O O O O O O Hf Hf O O Hf Hf O O Hf Hf O O O Hf O O Hf Hf Hf O Hf O O O O O Hf O O Hf Hf O Hf O O O O Hf Hf O O Hf Hf Mg Mg Ca Mg O Mg O O O Mg Ca O Mg O O O", "tags": "0001001101111000001110110011010100000101011001001011111111001111100000001122122121212221211112212222221121111222212211221121211222112111121211121111111111111111", "positions_angstrom": [[3.497, 2.172, 6.163], [4.709, 10.22, 8.49], [0.591, 2.062, 8.525], [7.4, 2.519, 9.312], [2.102, 1.363, 6.173], [1.678, 7.81, 5.065], [0.894, 2.041, 10.129], [4.152, 5.181, 12.953], [9.574, 1.588, 8.181], [8.741, 0.334, 10.273], [6.02, 3.396, 9.149], [0.279, 5.421, 11.546], [5.443, 3.846, 10.516], [1.025, 2.388, 5.508], [9.637, 4.157, 6.256], [4.038, 8.484, 5.717], [7.383, 0.137, 8.132], [5.687, 0.768, 6.323], [6.838, 9.242, 11.541], [3.134, 5.971, 11.988], [8.329, 6.122, 15.137], [10.448, 8.305, 8.798], [4.31, 10.286, 10.047], [9.94, 4.142, 12.067], [1.365, 6.654, 7.446], [8.922, 6.267, 7.877], [8.25, 7.65, 10.012], [2.263, 7.717, 9.722], [2.509, 8.99, 5.823], [7.091, 4.148, 12.944], [2.26, 10.498, 5.298], [2.832, 0.347, 10.295], [4.19, 7.248, 8.094], [8.236, 1.189, 9.0], [9.948, 6.637, 5.53], [6.011, 10.142, 7.464], [7.526, 5.428, 5.836], [3.858, 7.46, 9.669], [5.747, 3.474, 6.238], [9.214, 8.975, 12.163], [4.978, 2.168, 6.778], [10.348, 6.494, 12.707], [10.317, 5.972, 10.094], [4.911, 2.234, 8.421], [9.001, 5.64, 6.385], [7.472, 6.742, 12.304], [5.216, 6.1, 6.198], [1.629, 1.094, 7.722], [1.679, 1.038, 11.162], [0.963, 3.523, 7.885], [7.94, 8.091, 11.536], [9.48, 7.031, 9.174], [9.795, 9.947, 15.406], [5.905, 10.266, 12.375], [10.127, 3.322, 15.681], [4.132, 6.226, 10.676], [4.48, 8.717, 10.44], [5.204, 9.332, 13.511], [6.573, 4.87, 8.291], [2.074, 9.091, 7.376], [9.257, 1.279, 12.592], [5.16, 0.57, 11.175], [0.641, 10.314, 11.505], [6.559, 0.86, 13.354], [9.518, 0.028, 11.639], [6.244, 4.941, 6.684], [4.938, 7.596, 6.726], [1.471, 7.997, 8.371], [6.199, 8.6, 6.998], [1.042, 6.544, 5.847], [1.518, 5.007, 5.563], [0.704, 3.779, 6.283], [10.086, 8.915, 18.581], [6.187, 4.932, 16.931], [6.285, 6.444, 20.851], [9.785, 3.921, 20.661], [6.294, 3.667, 18.491], [8.035, 5.328, 21.143], [8.031, 9.207, 22.597], [7.958, 10.046, 18.869], [6.285, 3.919, 20.659], [8.041, 4.968, 18.864], [2.784, 6.443, 20.853], [2.867, 10.468, 16.774], [4.534, 5.329, 21.143], [1.033, 0.081, 21.129], [8.038, 6.768, 22.663], [8.14, 2.395, 18.831], [9.784, 1.2, 20.843], [6.44, 2.173, 16.978], [4.199, 7.289, 15.579], [1.359, 8.049, 18.038], [2.889, 5.234, 16.977], [4.532, 9.208, 22.601], [4.535, 6.768, 22.666], [9.582, 2.242, 16.768], [6.282, 9.172, 20.648], [4.533, 3.954, 22.612], [9.785, 6.446, 20.841], [4.532, 1.513, 22.658], [9.785, 9.174, 20.646], [6.285, 7.918, 22.234], [4.63, 6.355, 17.163], [6.039, 10.191, 16.815], [2.784, 9.169, 20.647], [8.572, 5.333, 13.38], [9.953, 3.546, 18.58], [0.226, 0.658, 14.833], [8.247, 10.466, 15.335], [1.033, 5.329, 21.142], [9.785, 7.916, 22.228], [1.035, 3.955, 22.614], [1.034, 1.512, 22.66], [4.27, 7.97, 18.426], [2.784, 7.918, 22.234], [2.784, 1.195, 20.842], [10.325, 8.528, 14.926], [4.594, 1.225, 17.033], [9.784, 2.662, 22.241], [6.284, 2.661, 22.239], [0.934, 5.117, 19.044], [2.192, 0.59, 14.93], [8.033, 3.954, 22.616], [9.102, 3.401, 14.432], [2.783, 3.919, 20.658], [4.304, 2.711, 18.285], [2.563, 7.296, 12.668], [4.533, 0.079, 21.127], [1.03, 6.767, 22.663], [6.284, 1.196, 20.845], [8.071, 0.979, 17.341], [2.67, 4.023, 18.555], [8.034, 1.512, 22.662], [2.719, 9.372, 18.502], [9.854, 10.12, 17.058], [4.616, 5.106, 19.053], [1.049, 10.333, 19.114], [1.033, 9.207, 22.6], [7.996, 6.07, 17.053], [8.034, 0.082, 21.128], [4.552, 0.005, 18.938], [6.603, 7.451, 17.487], [6.046, 9.042, 18.51], [2.784, 2.661, 22.237], [6.453, 10.022, 14.873], [3.754, 8.17, 13.956], [0.893, 6.444, 16.667], [0.108, 2.575, 13.137], [9.394, 7.277, 17.748], [5.826, 5.102, 11.853], [1.965, 1.795, 12.598], [1.218, 2.691, 18.321], [2.332, 9.498, 13.988], [0.776, 8.28, 13.155], [3.182, 3.469, 13.886], [1.866, 5.023, 11.578], [7.731, 2.348, 13.241], [9.966, 4.626, 16.716], [3.874, 1.794, 15.232], [1.084, 3.193, 14.95]]}, "run_times": ["melt and quench of 2 cells with the learned potential PET-MAD, 64 runs (160 atoms): 2,763 to 6,867 s each on 4 vCPUs (AMD EPYC).", "r²SCAN relaxation, 128 runs (160 atoms): 96 to 1,149 s each on 16 vCPUs (AMD EPYC, Intel Xeon).", "HSE06 single point, 4 runs (160 atoms): 396 to 776 s each on 16 vCPUs (AMD EPYC, Intel Xeon)."]}